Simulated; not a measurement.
{"formula": "LaZnPO", "space_group": "P4/nmm", "property": "quasiparticle band gap", "method": {"name": "G₀W₀ from r²SCAN with the DFT code's correction for the incomplete basis and the self-energy's off-diagonal terms, without phonons or spin–orbit coupling, but for the values that name the coupling", "program": "The DFT code, with the basis correction and the off-diagonal terms from", "known_error": "In our tests on 3 compounds of La or Th, G₀W₀ from r²SCAN with the basis correction and the off-diagonal terms missed 3 measured band gaps by 0.4 eV on average (by 7% in the median) and by 0.6 at worst, and was always too wide. Spin–orbit coupling was included in those tests."}, "notes": ["For the gap with spin–orbit coupling, each band edge is moved as the coupling moves it in r²SCAN."], "structure": {"origin_choice": 2, "cell": {"a": 4.028, "c": 8.94}, "sites": [["La", "2c", 0.25, 0.25, 0.3608], ["Zn", "2a", 0.75, 0.25, 0], ["P", "2c", 0.25, 0.25, 0.8388], ["O", "2b", 0.75, 0.25, 0.5]], "relaxed_in": "r²SCAN", "starting_structure": "a calculated one from the Materials Project"}, "values": {"band_gap_eV": 1.67, "gap_type": "direct", "valence_top_at": "Γ", "conduction_bottom_at": "Γ", "least_direct_gap_eV": 1.67, "numerical_error_eV": 0.25, "quasiparticle_weight_at_valence_top": 0.77, "quasiparticle_weight_at_conduction_bottom": 0.8, "gap_between_the_same_states_in_r²SCAN_eV": 0.91, "gap_between_the_same_states_with_bare_exchange_eV": 7.0, "band_gap_with_spin_orbit_eV": 1.64, "least_direct_gap_with_spin_orbit_eV": 1.64}, "measured": ["Measured: band gap 1.5 eV (approximate)."], "ground_state": {"method": "r²SCAN", "program": "dft", "energy_above_hull_meV_per_atom": 0, "band_gap_eV": 0.91, "magnetic_order": "none"}, "notes_on_the_results": {"notes": ["On 75 k-points, with the screening and the empty bands cut off at 100 eV, G₀W₀'s gap is an unconverged 1.64 eV between the two states that form the edges with the basis correction, but before the bands mix. Extrapolating the mesh, from 50 and 75 points, changes that by +0.01 eV. The DFT code's own correction for the incomplete basis, taken from two further runs on that finer mesh, one without it and one with it and with the program's own choice of bands and screening cutoff, changes it by +0.09 eV. The self-energy's off-diagonal terms, which let the bands mix, are from one more run on that mesh, with more bands, and change the gap by −0.07 eV. The numerical error is about ±0.25 eV, mostly from the basis. The basis's share of that error isn't measured for this crystal, but is taken as 40% of the correction, and at least 0.25 eV. That of the mixing is taken as 1% of the gap.", "r²SCAN can mix the empty f levels of La with the d levels, which the off-diagonal terms can undo.", "The weights Z, the gaps between the same states and any remark on the bands' order are for the states before they mix.", "The compact d and f levels of La and Zn converge very slowly with the basis in GW, so where they form a band edge, the gap rests on the DFT code's correction for that basis, and may be off by a few tenths of an eV. Its accuracy isn't established for Zn, where the error may be larger.", "The quasiparticle equation is linearised, but for the off-diagonal terms' effect, which is the difference between its roots with and without them. The weights Z are from the runs without the basis correction.", "The DFT code gives the quasiparticle levels and their correction for the basis, and our own scripts extrapolate them in k-points and interpolate them onto a denser mesh of k-points."]}, "run_times": {"this_property": ["G₀W₀@r²SCAN quasiparticle energies with their ground state, 2 runs (8 atoms, 363 bands, 100 eV screening cutoff): 29 s (75 k-points) and 33 s (50 k-points) on 4 vCPUs (AMD EPYC).", "r²SCAN single point with band energies (8 atoms, 144 k-points, bands at 16 k-points): 10 s on 4 vCPUs (Intel Xeon Platinum 8488C).", "G₀W₀@r²SCAN quasiparticle energies without the basis correction, with their ground state (8 atoms, 75 k-points, 363 bands, 100 eV screening cutoff): 2.7 min on 4 vCPUs (Intel Xeon).", "G₀W₀@r²SCAN quasiparticle energies with the basis correction, with their ground state (8 atoms, 75 k-points, 252 bands, 100 eV screening cutoff): 2.3 min on 4 vCPUs (Intel Xeon).", "G₀W₀@r²SCAN quasiparticle energies with the basis correction and off-diagonal terms, with their ground state (8 atoms, 75 k-points, 315 bands, 100 eV screening cutoff): 3.0 min on 4 vCPUs (Intel Xeon).", "r²SCAN+SOC single point with band energies (8 atoms, 100 k-points, with a search for the band edges over many further k-points): 9 s on 16 vCPUs (AMD EPYC).", "Together these used 39 vCPU-minutes."]}}